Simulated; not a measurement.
{"property": "core-level binding energies and their shifts (XPS)", "surface": "Ru(0001), with a quarter layer of O in hcp hollows (2×2)", "species": "EtCOOH (propionic acid), adsorbed whole. 1 of its O is bonded to 1 Ru of the surface. It donates 1 hydrogen bond.", "structure_from": "r²SCAN+rVV10 in our DFT code relaxed it, after a search with a learned potential. It's the lowest structure found in which the adsorbate stays whole, and its reactions, which may lead lower, weren't searched for. In that functional it lies at -1.48 eV from the clean slab and the free adsorbate.", "series": ["Core levels after adsorption of the carboxylic acids, RCOOH, on Ru(0001), with a quarter layer of O in hcp hollows (2×2), changing the group R", "Core levels after adsorption of ethyl compounds, EtX, on Ru(0001), with a quarter layer of O in hcp hollows (2×2), changing the head group X", "Core levels after adsorption of EtCOOH on metals with adsorbed O, changing the metal, with its usual cover of O", "Core levels after adsorption of EtCOOH on the metals, nitrides and oxides that meet in selective deposition, changing the surface", "Core levels after adsorption of EtCOOH on Ru(0001), changing how the surface is ended"], "slab": "The slab was cut from the bulk crystal, with 4 atomic layers. The lowest 2 are held at the bulk's places. Here its cell has 64 Ru, 6 O, 3 C and 6 H in all, on 1.01 nm², which makes 0.99 of the added species per nm².", "definition": "A binding energy is the energy that takes one electron out of that atom's core shell, with the other electrons relaxed and the nuclei held, as in the main line of an X-ray photoelectron spectrum (XPS). It counts from the Fermi level. For a shift from a gas, the clean face's work function is added. A shift is this line less the other, so that a positive one is a higher binding energy. Its initial-state part is the change in the depth of the shell's Kohn–Sham level without a hole, and its final-state part is the rest, which is negative where the hole is better screened. Satellites, multiplets and vibrations are left out.", "method": "Plane-wave PAW DFT in VASP 6.6.1, in r²SCAN, RPBE and PBEsol, all on that one structure, with a cutoff of 450 eV, real-space projectors, Gaussian smearing of 0.15 eV, a shifted 3×3 mesh, and the Coulomb kernel cut off across the vacuum. The PAW files are Ru, O, C and H. Each energy is the difference of two self-consistent total energies, with and without the hole (ΔSCF). The hole is spherical and has no spin, and the rest of the core is frozen. The runs have no spin. The electron goes to the Fermi level. Our own classical correction, for a charge and its mirror image with the calculated dipole, takes out the repulsion of the hole's periodic images. Charges are Bader's, from critic2, and count the hole's own. They're only a rough guide to a shift, since a hole makes its atom's basin swell, and the border between two atoms of one element moves easily. So a species' gain of Bader electrons overstates what the hole draws from the slab, most of all where its atom is bonded to the surface. A bond here is a distance within about 0.4 Å of the sum of two covalent radii.", "scale": "The calculation gives only differences, so each functional is made to match one measured line of each element, which no shift depends on: O 1s at 539.9 eV in H2O gas (as given by Ozaki et al., 2016); C 1s at 290.84 eV in CH4 gas (as given by Wang and Chong, 2025); Ru 3d5/2 at 280 eV from the Fermi level in ruthenium (as given by the X-Ray Data Booklet).", "known_errors": "Our lab check was on faces of metals, clean and with atoms or small molecules. r²SCAN missed 19 measured shifts of the substrate's own top atoms by 0.07 eV on average, or 20% of their mean size (RPBE by 0.06 eV and PBEsol by 0.06 eV), and by 0.1 at most, and had the right sign in 15 of the 15 of 0.2 eV or more. It missed 34 binding energies by 0.20 eV on average, or 0.05% (RPBE by 0.26 eV and PBEsol by 0.27 eV), and by 0.7 at most. In a change of those from one species or surface to another it missed by 0.29 eV, or 23% of the changes' mean size. That met our own marks. It had no case like this one, with such a species on this sort of substrate, so these values' errors may be larger. On the molecules by which we chose the PAW files, r²SCAN's shifts differed on average from those of all-electron PySCF, whose whole core relaxes, by 0.03 eV for O (2%; 8 molecules; 0.05 eV in the final-state part alone), 0.05 eV for C (1%; 10 molecules; 0.03 eV in the final-state part alone) and 0.34 eV for Ru (5%; 3 molecules; 0.07 eV in the final-state part alone). In tests on Al, Cu or Ru, a line moved by 0.02 eV on average and 0.07 at most with the holes twice as far apart, at the same coverage (6 holes, in PBEsol); by 0.01 eV on average and 0.02 at most with a finer k-mesh (6 holes, in PBEsol); by 0.04 eV on average and 0.14 at most with a cutoff of 600 eV and exact projectors (6 holes, in r²SCAN). At the top of a tall species the holes' distance moved one by 0.11 eV. No thicker slab of a metal was tested. No shift of a surface species from a free molecule was checked against measurements, and such a one also has the error of the face's vacuum level. The lines are for this coverage, and include the field of the species in the other cells. In three PBEsol tests outside metals, a quarter of the coverage moved a line by 0.14 to 0.37 eV, or 14 to 27% of the species' change to the vacuum level. A line also depends on its structure: bonds 0.02 Å shorter moved one molecule's Hf 4f by 0.22 eV.", "substrate": {"about": "Its own lines are of a hole in a supercell of 96 atoms of the bulk crystal, at the slab's calculated lattice. The scales' crystals have lattices of their own, so even a pure metal's line can differ a little from the one that sets its scale.", "binding_energy_eV": {"Ru 3d5/2": {"r²SCAN": 279.99, "RPBE": 280.0, "PBEsol": 279.99}}, "clean_face's_work_function_eV": {"r²SCAN": 5.21, "RPBE": 5.02, "PBEsol": 5.3}, "work_function_with_the_species_in_r²SCAN_eV": 4.34}, "lines": [{"line": "O 1s", "atom": "O1", "which_is": "O in EtCOOH, bonded to C, and to Ru of the surface", "atoms_like_it_with_itself": 1, "bond_lengths_ang": {"C": [1.23], "surface Ru": [2.12]}, "height_over_the_clean_face's_outermost_heavy_atom_ang": 0.9, "binding_energy_eV": {"r²SCAN": 532.14, "RPBE": 532.03, "PBEsol": 532.15}, "shifts": [{"from": "free EtCOOH's O bonded to C", "eV": {"r²SCAN": -0.71, "RPBE": -0.9, "PBEsol": -0.67}, "initial-state_part_in_r²SCAN_eV": 2.09, "final-state_part_in_r²SCAN_eV": -2.8}], "in_r²SCAN": {"bader_charge_without_and_with_the_hole_e": [-1.21, -0.74], "species'_gain_of_bader_electrons_with_the_hole": 0.51, "correction_for_the_hole's_images_already_included_eV": -0.03}}, {"line": "C 1s", "atom": "C2", "which_is": "C in EtCOOH, bonded to 2 O and C", "atoms_like_it_with_itself": 1, "bond_lengths_ang": {"O": [1.23, 1.31], "C": [1.5]}, "height_over_the_clean_face's_outermost_heavy_atom_ang": 2.0, "binding_energy_eV": {"r²SCAN": 287.59, "RPBE": 287.36, "PBEsol": 287.48}, "shifts": [{"from": "free EtCOOH's C bonded to 2 O and C", "eV": {"r²SCAN": -2.16, "RPBE": -2.29, "PBEsol": -2.08}, "initial-state_part_in_r²SCAN_eV": 1.6, "final-state_part_in_r²SCAN_eV": -3.76}], "in_r²SCAN": {"bader_charge_without_and_with_the_hole_e": [1.56, 0.36], "species'_gain_of_bader_electrons_with_the_hole": 0.86, "correction_for_the_hole's_images_already_included_eV": -0.01}}, {"line": "O 1s", "atom": "O3", "which_is": "O in EtCOOH, bonded to H and C", "atoms_like_it_with_itself": 1, "bond_lengths_ang": {"H": [1.0], "C": [1.31]}, "hydrogen_bonds": ["donated to O, 1.63 Å from the H"], "height_over_the_clean_face's_outermost_heavy_atom_ang": 2.2, "binding_energy_eV": {"r²SCAN": 533.29, "RPBE": 533.22, "PBEsol": 533.2}, "shifts": [{"from": "free EtCOOH's O bonded to H and C", "eV": {"r²SCAN": -1.51, "RPBE": -1.64, "PBEsol": -1.5}, "initial-state_part_in_r²SCAN_eV": 1.04, "final-state_part_in_r²SCAN_eV": -2.55}], "in_r²SCAN": {"bader_charge_without_and_with_the_hole_e": [-1.25, -0.76], "species'_gain_of_bader_electrons_with_the_hole": 0.48, "correction_for_the_hole's_images_already_included_eV": -0.07}}, {"line": "C 1s", "atom": "C4", "which_is": "C in EtCOOH, bonded to 3 H and C", "atoms_like_it_with_itself": 1, "bond_lengths_ang": {"H": [1.09, 1.09, 1.09], "C": [1.52]}, "height_over_the_clean_face's_outermost_heavy_atom_ang": 3.0, "doubt": "With a hole in every cell the work function is under 2 eV, so the species probably draws too many electrons. In one such test, putting the holes twice as far apart cut those by 30%, and the line by 0.11 eV.", "binding_energy_eV": {"r²SCAN": 285.06, "RPBE": 285.2, "PBEsol": 284.99}, "shifts": [{"from": "free EtCOOH's C bonded to 3 H and C", "eV": {"r²SCAN": -0.67, "RPBE": -0.66, "PBEsol": -0.65}, "initial-state_part_in_r²SCAN_eV": 0.83, "final-state_part_in_r²SCAN_eV": -1.5}], "in_r²SCAN": {"bader_charge_without_and_with_the_hole_e": [0.02, -1.11], "species'_gain_of_bader_electrons_with_the_hole": 0.28, "correction_for_the_hole's_images_already_included_eV": -0.34}}, {"line": "C 1s", "atom": "C5", "which_is": "C in EtCOOH, bonded to 2 H and 2 C", "atoms_like_it_with_itself": 1, "bond_lengths_ang": {"H": [1.09, 1.09], "C": [1.5, 1.52]}, "height_over_the_clean_face's_outermost_heavy_atom_ang": 3.3, "doubt": "With a hole in every cell the work function is under 2 eV, so the species probably draws too many electrons. In one such test, putting the holes twice as far apart cut those by 30%, and the line by 0.11 eV.", "binding_energy_eV": {"r²SCAN": 285.62, "RPBE": 285.68, "PBEsol": 285.56}, "shifts": [{"from": "free EtCOOH's C bonded to 2 H and 2 C", "eV": {"r²SCAN": -0.6, "RPBE": -0.64, "PBEsol": -0.59}, "initial-state_part_in_r²SCAN_eV": 1.0, "final-state_part_in_r²SCAN_eV": -1.6}], "in_r²SCAN": {"bader_charge_without_and_with_the_hole_e": [0.11, -1.06], "species'_gain_of_bader_electrons_with_the_hole": 0.4, "correction_for_the_hole's_images_already_included_eV": -0.31}}, {"line": "Ru 3d5/2", "atom": "Ru6", "which_is": "surface Ru bonded to 9 Ru, and to O of the species", "atoms_like_it_with_itself": 1, "bond_lengths_ang": {"Ru": "2.57 to 2.72", "species O": [2.12]}, "height_over_the_clean_face's_outermost_heavy_atom_ang": -1.2, "binding_energy_eV": {"r²SCAN": 279.75, "RPBE": 279.77, "PBEsol": 279.8}, "shifts": [{"from": "the substrate's own line", "eV": {"r²SCAN": -0.24, "RPBE": -0.22, "PBEsol": -0.19}, "initial-state_part_in_r²SCAN_eV": -0.2, "final-state_part_in_r²SCAN_eV": -0.04}], "in_r²SCAN": {"bader_charge_without_and_with_the_hole_e": [0.19, -0.12], "correction_for_the_hole's_images_already_included_eV": 0.0}}], "agreement_of_the_functionals": {"shifts_whose_sign_they_agree_on": 6, "shifts_whose_sign_they_disagree_on": 0, "their_mean_span": "0.12 eV, or 12% of the shifts' mean size"}, "clean_face's_top_atoms'_binding_energies_in_r²SCAN_eV": ["O bonded to 3 Ru, 0.0 Å deep: 530.12", "Ru bonded to O and 9 Ru, 1.1 Å deep: 280.10", "Ru bonded to 9 Ru, 1.2 Å deep: 279.49", "Ru bonded to 12 Ru, 3.2 Å deep: 280.20"], "structure": {"about": "In Å, with z along the outward normal. The atoms with lines are numbered, and the rest of the species and the slab's nearest atoms follow.", "cell_ang": [[10.788, 0.0, 0.0], [-5.394, 9.343, 0.0], [0.0, 0.0, 22.0]], "atoms": ["O1 0.00 0.00 0.00", "C2 0.50 -0.21 1.11", "O3 1.63 -0.84 1.31", "C4 -1.47 1.02 2.07", "C5 -0.18 0.26 2.35", "Ru6 0.18 -0.12 -2.11", "H -1.93 1.34 3.00", "H -1.28 1.90 1.45", "H -2.18 0.39 1.53", "H 0.54 0.88 2.89", "H -0.35 -0.62 2.98", "H 2.07 -1.15 0.47", "O 2.85 -1.66 -0.87", "Ru 0.17 -1.70 -4.14", "Ru -1.20 0.68 -4.14", "Ru 1.54 0.68 -4.14", "Ru 1.45 -2.51 -2.07", "Ru 2.88 -0.02 -2.07", "Ru -1.10 -2.51 -2.05", "Ru 1.61 2.18 -2.06", "Ru -2.54 -0.02 -2.06", "Ru -1.26 2.19 -2.06", "O 0.18 2.99 -0.92", "O -2.52 -1.67 -0.92"]}, "run_times": ["the ground state of a slab in VASP, in PBEsol and then RPBE and then r²SCAN (79 atoms): 1,573 s on 16 vCPUs (Intel Xeon).", "a core hole of a slab in VASP, in PBEsol and then RPBE and then r²SCAN, 6 runs (79 atoms): 1,902 to 2,485 s each on 16 vCPUs (AMD EPYC)."]}